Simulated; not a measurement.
{"formula": "ZrNiAu", "space_group": "I4mm", "property": "optical response and colour of a metal", "method": {"name": "r²SCAN", "program": "dft", "known_error": "In our tests on 21 metals, its reflectance near 633 nm missed the measured one by 4 percentage points in the median, but by 19 to 28 in copper, TiN and AuAl₂, and in an earlier test by 38 in VN."}, "notes": ["The spectrum is that of independent particles, without local fields or spin–orbit coupling. The free electrons' damping isn't calculated, but taken as 0.1 eV. The transitions between bands are smeared by 0.1 eV, and their lifetimes, which would smooth peaks and dips, are left out.", "A reflectance is a flat surface's at normal incidence, and the colour is that of its mirror reflection in daylight. They and ε are means over polarisations. The film is free-standing and has that mean ε, and the sunlight is AM1.5G. The sphere is far smaller than the wavelength, and a value for a range is a mean over photon energy.", "r²SCAN puts the filled d bands of Au too high, so any transitions from them begin too low, in a true metal by some tenths of an eV.", "The lowest plasmon is taken as the first energy at which ε₁ rises through zero with an ε₂ under 2, or under 5 if that zero is sharp. The strongest peak of energy loss can lie far higher. Over 8 eV ε₁ often grazes zero, so the plasmon can be many eV wide, and another zero could have counted. Its energy hasn't been tested against measurement."], "structure": {"cell": {"a": 3.406, "c": 8.557}, "sites": [["Zr", "2a", 0, 0, 0], ["Ni", "2a", 0, 0, 0.3483], ["Au", "2a", 0, 0, 0.6777]], "relaxed_in": "r²SCAN", "starting_structure": "a calculated one, made by putting other elements into a structure from the Materials Project or the Crystallography Open Database and relaxing it with the learned potential PET-OMat"}, "values": {"unscreened_plasma_energy_of_free_electrons_eV": 4.32, "least_unscreened_plasma_energy_over_polarisations_eV": 3.84, "polarisation_of_plasmon_and_onset": "across c", "lowest_plasmon_eV": 12.38, "interband_onset_eV": 0.59, "reflectance_percent": {"450 nm": 49, "550 nm": 50, "633 nm": 48, "650 nm": 48}, "permittivity_at_633_nm": {"ε1": 18, "ε2": 19}, "interband_ε2": {"0.5 eV": 0.28, "0.75 eV": 6.9, "1 eV": 23, "1.25 eV": 13, "1.5 eV": 8.3, "2 eV": 20, "3 eV": 24, "5 eV": 8.7}, "colour_CIELAB": {"L*": 76, "a*": 0, "b*": 0, "C*": 0}, "sunlight_absorbed_by_an_opaque_piece_percent": 51, "daylight_through_a_10_nm_film_percent": 20, "width_of_hyperbolic_range_eV": 0.0, "absorption_of_a_small_sphere_in_water_um2_per_um3": {"400 to 700 nm": 8.1, "700 to 1350 nm": 5.2}, "mean_interband_ε2_from_800_to_2500_nm": 11}, "ground_state": {"method": "r²SCAN", "program": "dft", "energy_above_hull_meV_per_atom": 39, "magnetic_order": "none"}, "notes_on_the_results": {"notes": ["The free electrons' plasma energy is 4.32 eV (4.5 across c and 3.8 along c). The plasmon is given for light polarised across c, where the crystal conducts best. That polarisation's ε₁ first rises through zero at 0.74 eV, but with an ε₂ of 12 that is too damped to count as a plasmon. The lowest zero that is sharp, or has little loss, is the plasmon at 12.38 eV.", "Up to 8 eV, the mean ε₂ of the transitions between bands has local peaks of 23 at 1.0 eV and 26 at 3.2 eV. For light polarised across c, the ε₂ of the transitions between bands first reaches 1 at 0.59 eV. A clear window, in which it stays under 1 just above the plasmon, is looked for only where the plasmon lies under 5 eV.", "At 633 nm, depending on the polarisation, it reflects 47% across c and 52% along c, a contrast of 6 points by the unrounded values.", "Between 0.5 and 5 eV, a small sphere of it in water absorbs with its most prominent peak at 1.32 eV, where its cross-section for each volume is 8.0 μm² per μm³ and ε is 1.9 + 12i for the polarisation that absorbs most. By 5 eV that cross-section has risen further, to 62. The sphere's plasmon needs ε₁ near −3.5 and a small ε₂.", "From 5.53 eV to 6.17 eV, ε₁ is negative for one polarisation and positive for another, and that is the widest of several such stretches. But to count as hyperbolic it has to be larger in size than ε₂ in both, and no such range is 0.05 eV wide. Within that stretch it comes nearest at 5.76 eV, where ε is −3.4 + 7.9i across c and 0.79 + 6.7i along c."]}, "run_times": {"this_property": ["r²SCAN single point with independent-particle optics (3 atoms, 1,200 k-points, 300-point k-mesh for the optics, 51 bands, k·p interpolation between the k-points): 35 s on 4 vCPUs (AMD EPYC)."]}}